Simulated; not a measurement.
{"title": "Next cycle's ligand exchange, on α-cristobalite SiO₂(101) with 4.9 single silanols per nm²: first ZrCl₄ binds at O–H and loses Cl as HCl; then H₂O replaces the grafted group's Cl with OH, releasing HCl (three times); and in this step Zr(NMe₂)₄ binds at the grafted group's O–H and loses NMe₂ as HNMe₂", "sort": "next cycle's ligand exchange", "process": "Steps of this sort occur in a precursor's half-cycle of atomic layer deposition. These molecules and this surface are one of many combinations that were calculated for comparison, and need not be a working process.", "equation": "Zr–O–H* + Zr(NMe₂)₄ → Zr–O–Zr(NMe₂)₃* + HNMe₂", "notation": "A star marks what is bound to the surface. The atoms before a grafted atom count the surface's hydrogens that its ligands have taken, and it may be bonded to more. NMe₂ is dimethylamido.", "surface": "α-cristobalite SiO₂(101) with 4.9 single silanols per nm², carrying the product of O–H* + ZrCl₄ → O–ZrCl₃* + HCl, and then of O–ZrCl₃* + H₂O → O–ZrCl₂(OH)* + HCl, and then of O–ZrCl₂(OH)* + H₂O → O–ZrCl(OH)₂* + HCl, and then of O–ZrCl(OH)₂* + H₂O → O–Zr(OH)₃* + HCl. Its Zr atom is bonded to one O and one OH of the face's own", "molecules": ["ZrCl₄, zirconium tetrachloride", "H₂O, water", "Zr(NMe₂)₄, tetrakis(dimethylamido)zirconium (TDMAZ)", "HNMe₂, dimethylamine"], "series": [{"series": "on α-cristobalite SiO₂(101) with 4.9 single silanols per nm²: first ZrCl₄ binds at O–H and loses Cl as HCl; then H₂O replaces the grafted group's Cl with OH, releasing HCl (three times); and in this step M(NMe₂)₄ binds at the grafted group's O–H and loses NMe₂ as HNMe₂", "what_changes": "the central atom M", "here": "Zr"}, {"series": "on α-cristobalite SiO₂(101) with 4.9 single silanols per nm²: first ZrCl₄ binds at O–H and loses Cl as HCl; then H₂O replaces the grafted group's Cl with OH, releasing HCl (three times); and in this step ZrL₄ binds at the grafted group's O–H and loses L as HL", "what_changes": "the ligand L", "here": "NMe₂"}, {"series": "on α-cristobalite SiO₂(101) with 4.9 single silanols per nm², at a grafted M–OH: Zr(NMe₂)₄ binds at O–H and loses NMe₂ as HNMe₂", "what_changes": "the hydroxide or amide that is grafted beneath", "here": "Zr(OH)₃"}], "method": {"slab": "The slab was cut from the bulk crystal, with two sheets of tetrahedra. Its lowest layers are held at the bulk's places, and their cut bonds are capped with H. Its top was annealed with the learned potential PET-MAD-S 1.6, and r²SCAN+rVV10 then chose among several forms. The cell has r²SCAN+rVV10's own lattice constants. For this record DFT relaxed all but the 40 held atoms of the slab's 118 (ZrSi₃₂H₁₈O₆₇), in a periodic cell of 12.86 by 12.86 Å at 99° (1.63 nm²) that is 30 Å high. Any DFT that went into making the slab beforehand, as for its lattice constants, was done in our DFT code, another plane-wave PAW code.", "dft": "Plane-wave PAW DFT in VASP 6.6.1, with a cutoff of 500 eV, the Γ point alone, Gaussian smearing of 0.01 eV and a dipole correction. Each gas is one molecule in a box, at the same cutoff. The PAW datasets are VASP's C_GW_new, H_GW, N_GW_new, O_GW_new, Si and Zr_sv_GW, whose projectors are applied in real space on slabs. Structures were converged on r²SCAN+rVV10's own forces, to 0.03 eV/Å unless a doubt says otherwise, by our optimiser, in which a learned potential only chooses the next point. Each energy is then a single point from a fresh start, with its total moment held at a whole number. Where a closed shell on a slab had orbitals that polarise easily, or a narrow gap, a start with opposed moments was tried too, and a triplet if that won, if the gap was narrow or, in r²SCAN+rVV10, if one atom had filled and empty levels close together. A molecule with a small gap was tried at other total moments. Other methods began from r²SCAN+rVV10's moments, and on a slab kept an open shell's total. The lowest state is given, and that search can miss a lower one. The values in HSE06-D3(BJ), rev-vdW-DF2 and RPBE are such single points on r²SCAN+rVV10's structures, and not those methods' own minima or saddles. RPBE has no dispersion term, so can put a state that dispersion binds, as it does a large adsorbed molecule, far too high. Short launches in RPBE start each run, seed its spins, and print the charges of r²SCAN+rVV10's orbitals, which they then hold still. Their energies and forces, of which VASP can warn, aren't used.", "search": "Paths were searched with the potential PET-MAD (PET-MAD-S 1.6, learned from r²SCAN without spin), with D3(BJ) added. From 8 choices of reacting atoms it relaxed 212 poses with the bonds half made, tried to climb from 32 of them to saddles, and drove the bonds from 20 other starts, and found 32 paths, repeats included. The choices were of these sorts: at an OH bonded to one Zr, with that group's own hydrogen; at an OH bonded to one Zr, with the proton of a neighbour, an OH bonded to one Zr. A second learned potential made 192 further searches for saddles and relaxed 200 poses of the adsorbed gas. The path that is given began as the second potential's proposal. 6 of the lowest paths were then tried in DFT. The record gives one that runs downhill from the gas if there is one, and otherwise the lowest, preferring those without side reactions. Each saddle has a negative curvature in DFT, and was followed down on both sides. A lower path, or another reaction altogether, may exist. Any barrier between the gas and the path's start wasn't searched for in DFT.", "zero_point_terms": "They are harmonic, from the vibrations of 18 atoms at and around the reacting bonds, with all the others held. Each is for r²SCAN+rVV10's own states, and needn't suit a method whose value is between others. None is given for a value whose free molecule isn't wholly among those atoms. DFT's are from central differences of 0.03 Å, which soften the turning of an X–H, so that a free H₂'s or HF's reads up to about 200i cm⁻¹. "}, "known_errors": ["This sort of step missed our check against measurements. Against 4 measured apparent activation energies, of silanes with silica's OH and of water with Al–CH₃, with zero-point terms added, r²SCAN+rVV10 was off by 0.27 eV on average (31% of their mean size), and too low in 2. On the same structures the error was 0.26 eV (30%) in HSE06-D3(BJ), 0.28 eV (33%) in rev-vdW-DF2, 0.48 eV (56%) in RPBE. Of 5 differences over 0.3 eV between those cases, r²SCAN+rVV10 had the right sign in 3, and was off by 0.45 eV (55%) on average. One reference was measured in supercritical CO₂, and one is our slope through two measured rates. No barrier of a metal precursor, or on a nitride, was checked. As a rough test of energies, one molecule's ligand exchanges in r²SCAN+rVV10 released this share of a whole cycle's measured heat, which includes the film's condensation: 72% for Al₂O₃. These checks, and any counts of repeated searches, are from calculations in our DFT code, another code. On our DFT code's structures for 81 cases, VASP's barriers and energies differed from that code's by a mean 0.016 eV in r²SCAN+rVV10 (1.4% of their mean size), by 0.009 eV or less in HSE06-D3(BJ) and RPBE (under 1%), and by 0.031 eV in rev-vdW-DF2 (3%). In the 38 quickest of 64 cases that were repeated whole, r²SCAN+rVV10's values differed by a median 0.013 eV (1%). But three of those searches ended with another path or site, and had values up to fourfold, or 1.5 eV, apart.", "In 97 random steps of this kind, searched with one potential, a second search with twice the tries found a path more than 0.1 eV lower, or one with no barrier, in 16, where barriers averaged 0.9 eV. Three slower ones hadn't ended, and neither search can find a mechanism that wasn't among its routes.", "In our DFT code, a finer k-mesh moved barriers and reaction energies by under 0.01 eV on average (under 1%), and by 0.17 eV at most.", "Energies are electronic ones, extrapolated to no smearing, with no zero-point, thermal or entropy terms and no spin–orbit coupling. They hold for this slab and coverage, and the slab's size wasn't varied for this case."], "doubts": ["Some of these results are doubtful; see the notes after them."], "reacting_bonds": {"site_and_mechanism": "at an OH bonded to one Zr, with the proton of a neighbour, an OH bonded to one Zr", "bonds_to_form": ["H115–N130", "Zr119–O116"], "bonds_to_break": ["O114–H115"], "pairs_that_the_search_drew_together": ["H118–O114"], "bonds_free_to_break_or_stay": ["Zr119–N130", "O116–H118"]}, "outcome": "One saddle was found on the path. The path's largest rise is from the path's end to the products apart.", "values": [{"quantity": "barrier", "definition": "The energy of the saddle less that of the path's start.", "eV": {"r²SCAN+rVV10": 0.14, "HSE06-D3(BJ)": 0.13, "rev-vdW-DF2": 0.09, "RPBE": 0.05}, "agreement": "The slab's 3 methods with dispersion span 0.05 eV, or 36% of r²SCAN+rVV10's value.", "zero_point_term_to_add_eV": {"r²SCAN+rVV10": -0.03}}, {"quantity": "saddle's energy from the gas", "definition": "The energy of the saddle less that of the reactants apart. It's negative where the saddle lies below the gas's level.", "eV": {"r²SCAN+rVV10": -2.02, "HSE06-D3(BJ)": -1.87, "rev-vdW-DF2": -1.76, "RPBE": 0.23}, "agreement": "The slab's 3 methods with dispersion agree on the sign, and span 0.26 eV, or 13% of r²SCAN+rVV10's value. RPBE, without dispersion, has the opposite sign to r²SCAN+rVV10."}, {"quantity": "reverse barrier", "definition": "The energy of the saddle less that of the path's end.", "eV": {"r²SCAN+rVV10": 1.01, "HSE06-D3(BJ)": 1.0, "rev-vdW-DF2": 0.96, "RPBE": 0.92}, "agreement": "The slab's 3 methods with dispersion span 0.05 eV, or 5% of r²SCAN+rVV10's value.", "zero_point_term_to_add_eV": {"r²SCAN+rVV10": -0.15}}, {"quantity": "largest rise", "definition": "Each method's own largest rise from one state to a later one, between the reactants and the products, among the states that it calculated. In r²SCAN+rVV10 it's from the path's end to the products apart.", "eV": {"r²SCAN+rVV10": 1.39, "HSE06-D3(BJ)": 1.34, "rev-vdW-DF2": 1.28, "RPBE": 0.24}, "agreement": "The slab's 3 methods with dispersion span 0.11 eV, or 8% of r²SCAN+rVV10's value.", "zero_point_term_to_add_eV": {"r²SCAN+rVV10": -0.08}}, {"quantity": "adsorption energy", "definition": "The energy of the path's start less that of the reactants apart. It's negative where the gas binds, before it reacts. Only places near the reacting sites were searched.", "eV": {"r²SCAN+rVV10": -2.16, "HSE06-D3(BJ)": -2.0, "rev-vdW-DF2": -1.84, "RPBE": 0.19}, "agreement": "The slab's 3 methods with dispersion agree on the sign, and span 0.32 eV, or 15% of r²SCAN+rVV10's value. RPBE, without dispersion, has the opposite sign to r²SCAN+rVV10."}, {"quantity": "reaction energy", "definition": "The energy of the products apart less that of the reactants apart. It's negative where the step releases energy. The surface after was relaxed from this path's end, and may not be in its lowest form.", "eV": {"r²SCAN+rVV10": -1.64, "HSE06-D3(BJ)": -1.53, "rev-vdW-DF2": -1.44, "RPBE": -0.45}, "agreement": "The slab's 3 methods with dispersion agree on the sign, and span 0.20 eV, or 12% of r²SCAN+rVV10's value. RPBE, without dispersion, has the same sign as r²SCAN+rVV10."}, {"quantity": "reaction energy to the lowest product found", "definition": "The same equation's energy, to the lowest product of a separate search over sites and conformers, which a learned potential proposed and DFT relaxed. No path to that product was calculated. This case's series take this value. Its route or site, before it relaxed: at an OH on Zr, with the proton of a neighbour, an OH bonded to one Si, with the protons on and beside the graft free to move. In it O104 is bonded to H117, Si81 and Zr119; O105 is bonded to Si82 and Zr111; O112 is bonded to H113, Zr111 and Zr119; H113 is bonded to O112; O114 is bonded to H115 and Zr111; H115 is bonded to O114; O116 is bonded to H118, Zr111 and Zr119; H117 is bonded to O104; H118 is bonded to O116; Zr119 is bonded to N130, N148, N139, O112, O116 and O104.", "eV": {"r²SCAN+rVV10": -2.35, "HSE06-D3(BJ)": -2.29, "rev-vdW-DF2": -2.07, "RPBE": -0.92}, "agreement": "The slab's 3 methods with dispersion agree on the sign, and span 0.28 eV, or 12% of r²SCAN+rVV10's value. RPBE, without dispersion, has the same sign as r²SCAN+rVV10."}, {"quantity": "reaction energy before anything leaves", "definition": "The energy of the path's end less that of the reactants apart.", "eV": {"r²SCAN+rVV10": -3.03, "HSE06-D3(BJ)": -2.87, "rev-vdW-DF2": -2.72, "RPBE": -0.68}, "agreement": "The slab's 3 methods with dispersion agree on the sign, and span 0.31 eV, or 10% of r²SCAN+rVV10's value. RPBE, without dispersion, has the same sign as r²SCAN+rVV10."}, {"quantity": "desorption energy of what leaves", "definition": "The energy of the products apart less that of the path's end. It includes the surface's relaxation afterwards, and no barrier to it was searched for.", "eV": {"r²SCAN+rVV10": 1.39, "HSE06-D3(BJ)": 1.34, "rev-vdW-DF2": 1.28, "RPBE": 0.24}, "agreement": "The slab's 3 methods with dispersion agree on the sign, and span 0.11 eV, or 8% of r²SCAN+rVV10's value. RPBE, without dispersion, has the same sign as r²SCAN+rVV10.", "zero_point_term_to_add_eV": {"r²SCAN+rVV10": -0.08}}], "rate_constants": {"about": "log₁₀ of rates in s⁻¹ over one saddle at one site, by harmonic transition-state theory. Each takes its method's energies, and r²SCAN+rVV10's quantum vibrations of the atoms that the zero-point terms cover, with those under 50 cm⁻¹ raised to that. The spread is that of the methods with dispersion. It isn't the whole error, since tunnelling, other paths, anharmonic motion and the other atoms' entropy are left out. None is given where a barrier is too low for the theory, or from a molecule that the method binds by under 3kT. They haven't been checked against measurements, and aren't rates of growth or etching.", "tables": [{"of": "From the path's start over the saddle. The molecule can desorb instead, so this doesn't rank gases by how readily they react. The products lie above this saddle, so the whole step can be far slower.", "rates": [{"celsius": 100, "log10_per_second": {"r²SCAN+rVV10": 10.7, "HSE06-D3(BJ)": 10.8, "rev-vdW-DF2": 11.4, "RPBE": null}, "spread_in_decades": 0.7}, {"celsius": 200, "log10_per_second": {"r²SCAN+rVV10": 11.0, "HSE06-D3(BJ)": 11.0, "rev-vdW-DF2": 11.5, "RPBE": null}, "spread_in_decades": 0.5}, {"celsius": 300, "log10_per_second": {"r²SCAN+rVV10": 11.2, "HSE06-D3(BJ)": 11.2, "rev-vdW-DF2": 11.6, "RPBE": null}, "spread_in_decades": 0.4}, {"celsius": 400, "log10_per_second": {"r²SCAN+rVV10": 11.3, "HSE06-D3(BJ)": 11.3, "rev-vdW-DF2": 11.6, "RPBE": null}, "spread_in_decades": 0.3}]}, {"of": "Backwards from the path's end over the saddle. The molecule can desorb instead, so this doesn't rank gases by how readily they react.", "rates": [{"celsius": 100, "log10_per_second": {"r²SCAN+rVV10": 0.8, "HSE06-D3(BJ)": 0.9, "rev-vdW-DF2": 1.4, "RPBE": 2.0}, "spread_in_decades": 0.6}, {"celsius": 200, "log10_per_second": {"r²SCAN+rVV10": 3.3, "HSE06-D3(BJ)": 3.4, "rev-vdW-DF2": 3.8, "RPBE": 4.3}, "spread_in_decades": 0.5}, {"celsius": 300, "log10_per_second": {"r²SCAN+rVV10": 4.9, "HSE06-D3(BJ)": 5.0, "rev-vdW-DF2": 5.3, "RPBE": 5.7}, "spread_in_decades": 0.4}, {"celsius": 400, "log10_per_second": {"r²SCAN+rVV10": 6.1, "HSE06-D3(BJ)": 6.1, "rev-vdW-DF2": 6.4, "RPBE": null}, "spread_in_decades": 0.3}]}]}, "notes": ["In the potential, 5 of the 32 paths that were found reached the product with no saddle.", "In the search for the lowest product the protons around the graft could move. So its bridging O usually keeps an H, with a neighbouring group having lost one instead, and the graft can gain a further bond to the surface. The equation shows neither.", "HSE06-D3(BJ)'s exact exchange is on VASP's coarser grid (PRECFOCK = Fast). "], "states": {"about": "All of these are r²SCAN+rVV10's, unless a key names another method. An atom's number is its place in the cell, and a bonded neighbour is any atom within about 1.3 times the sum of the covalent radii, which at a saddle can be a mere contact. Energies count from the surface before the step, with any arriving gas far away. An imaginary wavenumber is from DFT's curvature along a direction that the optimiser's model gave, so its size is roughly a lower limit. Stiff vibrations are the harmonic ones above 1300 cm⁻¹, of the atoms around the reacting bonds alone. A slab's gap and edges are those of the whole thin slab at its k-points, surface states and underside included, so they aren't the material's own. Where a molecule has no bound empty level, its LUMO is a state of its box. The dipole is the whole cell's, and is positive where its positive end is on top. Bader's charges are from VASP's smooth valence density, in basins that critic2 found, and in tests lay up to 0.23 e from those of our DFT code (about 6% of Si's, and 10% of H's). ", "in_order": [{"state": "the surface before the step", "is": "a minimum", "lengths_Å": {"O114–H115": 0.96, "H118–O114": 2.85, "O116–H118": 0.96}, "stiff_vibrations_per_cm": [3800, 3913], "bonded_neighbours_Å": {"O114": "H115 0.96, Zr111 1.92", "H115": "O114 0.96", "O116": "H118 0.96, Zr111 2.05", "H118": "O116 0.96"}, "bader_charges_e": {"O114": -1.31, "H115": 0.68, "O116": -1.34, "H118": 0.67}, "gap_eV": {"r²SCAN+rVV10": 6.42, "HSE06-D3(BJ)": 7.48}, "band_edges_from_the_vacuum_eV": {"r²SCAN+rVV10": {"highest_filled": -7.68, "lowest_empty": -1.26}, "HSE06-D3(BJ)": {"highest_filled": -8.62, "lowest_empty": -1.14}}, "dipole_e_Å": 0.37}, {"state": "the arriving gas", "is": "a molecule of ZrC₈H₂₄N₄", "lengths_Å": {"Zr119–N130": 2.06}, "bonded_neighbours_Å": {"Zr119": "N139 2.06, N121 2.06, N148 2.06, N130 2.06", "N130": "C129 1.44, C131 1.45, Zr119 2.06"}, "bader_charges_e": {"Zr119": 2.34, "N130": -1.32}, "homo_lumo_gap_eV": {"r²SCAN+rVV10": 4.11, "HSE06-D3(BJ)": 4.74}}, {"state": "the path's start", "is": "a minimum", "energy_eV": -2.16, "lengths_Å": {"H115–N130": 2.67, "Zr119–O116": 2.33, "O114–H115": 0.96, "H118–O114": 3.21, "Zr119–N130": 2.08, "O116–H118": 0.97}, "bonded_neighbours_Å": {"O114": "H115 0.96, Zr111 2.03, Zr119 2.42", "H115": "O114 0.96", "O116": "H118 0.97, Zr111 2.18, Zr119 2.33", "H118": "O116 0.97", "Zr119": "N139 2.07, N130 2.08, N148 2.08, N121 2.42, O116 2.33, O114 2.42", "N130": "C129 1.44, C131 1.45, Zr119 2.08"}, "bader_charges_e": {"O114": -1.35, "H115": 0.68, "O116": -1.35, "H118": 0.64, "Zr119": 2.43, "N130": -1.29, "sum over the atoms from the gas": 0.13}, "gap_eV": {"r²SCAN+rVV10": 2.6, "HSE06-D3(BJ)": 3.55}, "dipole_e_Å": 0.09, "other_bonds_since_the_reactants": "Zr111–N121 and O114–Zr119 formed"}, {"state": "the saddle", "is": "a saddle", "energy_eV": -2.02, "lengths_Å": {"H115–N130": 1.53, "Zr119–O116": 2.3, "O114–H115": 1.07, "H118–O114": 3.25, "Zr119–N130": 2.19, "O116–H118": 0.97}, "angles_deg": {"O114–H115–N130": 149, "Zr119–N130–H115": 76, "N130–Zr119–O116": 91, "H118–O116–Zr119": 123}, "bonded_neighbours_Å": {"O114": "H115 1.07, Zr111 1.95, Zr119 2.51", "H115": "O114 1.07, Zr119 2.34", "O116": "H118 0.97, Zr111 2.21, Zr119 2.30", "H118": "O116 0.97", "Zr119": "N139 2.04, N148 2.06, N130 2.19, N121 2.34, O116 2.30, O114 2.51, H115 2.34", "N130": "C131 1.46, C129 1.46, Zr119 2.19"}, "bader_charges_e": {"O114": -1.31, "H115": 0.63, "O116": -1.35, "H118": 0.63, "Zr119": 2.43, "N130": -1.3}, "gap_eV": {"r²SCAN+rVV10": 3.72, "HSE06-D3(BJ)": 4.56}, "dipole_e_Å": 0.29, "other_bonds_since_the_reactants": "Zr111–N121 formed"}, {"state": "the path's end", "is": "a minimum", "energy_eV": -3.03, "lengths_Å": {"H115–N130": 1.02, "Zr119–O116": 2.37, "O114–H115": 2.44, "H118–O114": 3.14, "Zr119–N130": 2.42, "O116–H118": 0.97}, "bonded_neighbours_Å": {"O114": "Zr111 1.91, Zr119 2.07", "H115": "N130 1.02", "O116": "H118 0.97, Zr111 2.20, Zr119 2.37", "H118": "O116 0.97", "Zr119": "N139 2.06, N148 2.07, N121 2.33, N130 2.42, O114 2.07, O116 2.37, C138 2.76", "N130": "H115 1.02, C131 1.47, C129 1.48, Zr119 2.42"}, "bader_charges_e": {"O114": -1.21, "H115": 0.45, "O116": -1.34, "H118": 0.62, "Zr119": 2.44, "N130": -1.19}, "gap_eV": {"r²SCAN+rVV10": 3.78, "HSE06-D3(BJ)": 4.5}, "dipole_e_Å": 0.51, "other_bonds_since_the_reactants": "Zr111–N121 and O114–Zr119 formed"}, {"state": "the surface after the step", "is": "a minimum", "lengths_Å": {"Zr119–O116": 2.42, "H118–O114": 3.0, "O116–H118": 0.97}, "stiff_vibrations_per_cm": [3727], "bonded_neighbours_Å": {"O114": "Zr111 1.96, Zr119 1.98", "O116": "H118 0.97, Zr111 2.19, Zr119 2.42", "H118": "O116 0.97", "Zr119": "O114 1.98, O116 2.42, N139 2.05, N148 2.06, N121 2.25, C138 2.76"}, "bader_charges_e": {"O114": -1.2, "O116": -1.37, "H118": 0.66, "Zr119": 2.39}, "gap_eV": {"r²SCAN+rVV10": 3.42, "HSE06-D3(BJ)": 4.28}, "band_edges_from_the_vacuum_eV": {"r²SCAN+rVV10": {"highest_filled": -4.92, "lowest_empty": -1.51}, "HSE06-D3(BJ)": {"highest_filled": -5.55, "lowest_empty": -1.26}}, "dipole_e_Å": 0.43, "other_bonds_since_the_reactants": "Zr111–N121 and O114–Zr119 formed"}, {"state": "the leaving gas", "is": "a molecule of C₂H₇N", "lengths_Å": {"H115–N130": 1.01}, "bonded_neighbours_Å": {"H115": "N130 1.01", "N130": "H115 1.01, C131 1.45, C129 1.45"}, "bader_charges_e": {"H115": 0.4, "N130": -1.14}, "homo_lumo_gap_eV": {"r²SCAN+rVV10": 5.13, "HSE06-D3(BJ)": 5.61}}]}, "structures": {"about": "Positions in Å of the reacting groups and the atoms that hold them, with the vacuum along +z. The slab is periodic in its plane, so two bonded atoms may be printed a cell apart. The minima and saddles are r²SCAN+rVV10's.", "the path's start": "Zr111 2.73 11.36 15.39; O114 1.41 10.75 16.81; H115 0.47 10.60 16.69; O116 3.01 9.24 14.98; H118 2.36 8.93 14.34; Zr119 2.56 8.64 17.18; C120 5.42 10.01 16.72; N121 4.07 10.52 16.95; C122 4.12 11.46 18.08; H123 5.84 9.55 17.62; H124 5.43 9.24 15.94; H125 6.12 10.81 16.43; H126 4.42 10.96 19.00; H127 3.14 11.91 18.25; H128 4.85 12.27 17.89; C129 -0.31 8.48 15.66; N130 0.71 7.95 16.53; C131 0.19 6.85 17.33; H132 -1.14 8.96 16.22; H133 0.10 9.21 14.96; H134 -0.79 7.69 15.06; H135 0.98 6.44 17.99; H136 -0.16 6.03 16.69; H137 -0.65 7.16 17.98; C138 4.96 6.71 17.53; N139 3.67 6.93 16.91; C140 3.38 5.88 15.95; H141 5.16 7.47 18.29; H142 5.79 6.74 16.80; H143 5.01 5.73 18.03; H144 2.40 6.05 15.48; H145 4.14 5.85 15.14; H146 3.37 4.89 16.42; C147 1.87 9.78 20.02; N148 2.45 8.68 19.26; C149 2.80 7.60 20.16; H150 0.99 9.45 20.59; H151 2.59 10.21 20.74; H152 1.55 10.59 19.35; H153 3.20 6.75 19.60; H154 3.56 7.90 20.90; H155 1.92 7.25 20.72", "the saddle": "Zr111 2.69 11.42 15.43; O114 1.46 10.88 16.83; H115 0.80 10.06 16.97; O116 3.01 9.27 15.04; H118 2.39 8.99 14.35; Zr119 2.73 8.77 17.26; C120 5.52 10.08 16.65; N121 4.18 10.58 16.95; C122 4.28 11.55 18.05; H123 5.98 9.60 17.54; H124 5.51 9.33 15.86; H125 6.21 10.89 16.37; H126 4.67 11.07 18.96; H127 3.30 11.97 18.28; H128 4.96 12.38 17.79; C129 -0.11 8.36 15.71; N130 0.57 8.54 16.99; C131 -0.20 7.91 18.05; H132 -1.15 8.74 15.76; H133 0.39 8.91 14.91; H134 -0.17 7.30 15.42; H135 0.26 8.07 19.02; H136 -0.29 6.82 17.89; H137 -1.23 8.31 18.08; C138 4.97 6.59 17.28; N139 3.63 6.97 16.91; C140 3.04 6.03 15.98; H141 5.41 7.33 17.96; H142 5.63 6.51 16.40; H143 4.99 5.62 17.80; H144 2.03 6.35 15.67; H145 3.65 5.93 15.06; H146 2.94 5.03 16.42; C147 2.10 9.97 20.04; N148 2.75 8.89 19.32; C149 3.35 7.94 20.25; H150 1.33 9.58 20.73; H151 2.82 10.54 20.65; H152 1.61 10.66 19.35; H153 3.79 7.10 19.71; H154 4.13 8.42 20.86; H155 2.60 7.54 20.94", "the path's end": "Zr111 2.67 11.39 15.44; O114 1.51 10.65 16.76; H115 -0.18 9.03 17.46; O116 3.10 9.28 14.99; H118 2.50 9.01 14.28; Zr119 2.51 8.90 17.25; C120 5.52 10.07 16.71; N121 4.17 10.52 17.02; C122 4.24 11.48 18.13; H123 6.01 9.60 17.58; H124 5.53 9.34 15.90; H125 6.18 10.92 16.44; H126 4.62 11.02 19.05; H127 3.24 11.89 18.34; H128 4.90 12.32 17.88; C129 -0.32 8.48 15.53; N130 0.20 8.28 16.89; C131 -0.24 7.00 17.46; H132 -1.40 8.30 15.47; H133 -0.11 9.50 15.21; H134 0.18 7.78 14.85; H135 0.15 6.90 18.48; H136 0.16 6.18 16.86; H137 -1.33 6.92 17.47; C138 4.34 6.84 17.36; N139 3.01 6.96 16.79; C140 2.75 5.95 15.79; H141 4.55 7.70 18.03; H142 5.12 6.84 16.58; H143 4.46 5.94 17.98; H144 1.77 6.10 15.33; H145 3.51 5.97 14.99; H146 2.77 4.93 16.21; C147 1.77 10.02 20.06; N148 2.25 8.87 19.30; C149 2.49 7.75 20.19; H150 0.87 9.75 20.64; H151 2.51 10.38 20.78; H152 1.51 10.84 19.39; H153 2.80 6.87 19.62; H154 3.27 7.97 20.94; H155 1.58 7.48 20.75"}, "notes_on_the_results": {"doubts": ["This path's product lies 0.7 eV above the lowest that was found in r²SCAN+rVV10, so the rise to it is this path's alone, and the step's may be far lower."]}, "run_times": ["search for the lowest product with the learned potential PET-MAD and D3(BJ), 5 runs (117 to 155 atoms): 637 to 877 s each on 16 vCPUs (AMD EPYC, Intel Xeon).", "first guesses at the step's saddles with the learned potential PET-MAD and D3(BJ), 5 runs (117 to 155 atoms): 393 to 924 s each on 16 vCPUs (AMD EPYC).", "relaxations with a learned potential, and not DFT, 6 runs (115 to 155 atoms): 37 to 79 s each on one shared H100.", "checks of the proposed structures with the learned potential PET-MAD and D3(BJ), 6 runs (117 to 155 atoms): 30 to 745 s each on 8 vCPUs (AMD EPYC, Intel Xeon).", "r²SCAN+rVV10 relaxation in VASP, with the learned potential PET-MAD choosing the steps, 31 runs (112 to 155 atoms): 310 to 2,497 s each on 32 vCPUs (AMD EPYC, Intel Xeon).", "r²SCAN+rVV10 single point in VASP, after a rough start in RPBE, 34 runs (112 to 155 atoms): 266 to 1,451 s each on 32 vCPUs (AMD EPYC, Intel Xeon).", "r²SCAN+rVV10 relaxation of a molecule in VASP, with the learned potential PET-MAD choosing the steps, 7 runs (3 to 37 atoms): 92 to 2,832 s each on 8 vCPUs (AMD EPYC, Intel Xeon).", "r²SCAN+rVV10 single point of a molecule in VASP, after a rough start in RPBE, 5 runs (3 to 37 atoms): 86 to 301 s each on 8 vCPUs (AMD EPYC, Intel Xeon).", "search for the step's paths with the learned potential PET-MAD and D3(BJ) (155 atoms): 4,571 s on 16 vCPUs (Intel Xeon).", "searches for saddles and their ends with a learned potential, and not DFT, 3 runs (155 atoms): 53 to 320 s each on one shared H100.", "turning groups about their bonds, with no energies: 3 s on 4 vCPUs (Intel Xeon).", "r²SCAN+rVV10 search for saddles and their ends in VASP, with the learned potential PET-MAD choosing the steps (155 atoms): 22,371 s on 32 vCPUs (AMD EPYC).", "relaxations with the learned potential PET-MAD and D3(BJ), 2 runs (145 atoms): 98 to 286 s each on 16 vCPUs (Intel Xeon).", "rev-vdW-DF2 single point in VASP, after a rough start in RPBE, 6 runs (118 to 155 atoms): 670 to 1,374 s each on 16 vCPUs (AMD EPYC, Intel Xeon).", "RPBE single point in VASP, after a rough start in RPBE, 6 runs (118 to 155 atoms): 475 to 898 s each on 16 vCPUs (AMD EPYC, Intel Xeon).", "HSE06-D3(BJ) single point in VASP, after a rough start in RPBE, 6 runs (118 to 155 atoms): 529 to 3,677 s each on 32 vCPUs (AMD EPYC, Intel Xeon).", "rev-vdW-DF2 single point of a molecule in VASP, after a rough start in RPBE, 2 runs (10 to 37 atoms): 65 to 6,648 s each on 8 vCPUs (AMD EPYC).", "RPBE single point of a molecule in VASP, after a rough start in RPBE, 2 runs (10 to 37 atoms): 23 to 1,437 s each on 8 vCPUs (AMD EPYC).", "HSE06-D3(BJ) single point of a molecule in VASP, after a rough start in RPBE, 2 runs (10 to 37 atoms): 37 to 253 s each on 8 vCPUs (AMD EPYC).", "r²SCAN+rVV10 force constants by finite differences in VASP, 5 runs (118 to 155 atoms): 3,986 to 14,158 s each on 32 vCPUs (AMD EPYC, Intel Xeon).", "r²SCAN+rVV10 force constants by finite differences in VASP, 2 runs (10 to 37 atoms): 1,671 to 15,279 s each on 8 vCPUs (AMD EPYC)."]}